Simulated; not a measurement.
{"formula": "FeGa3", "space_group": "P4_2/mnm", "property": "the paramagnet's gap, local moments and mass enhancement, from its d electrons' repulsion", "method": {"name": "DFT+DMFT, starting from the crystal as relaxed in r²SCAN", "program": "w2dynamics 1.1.5; Quantum ESPRESSO 7.5; TRIQS 4.0.2", "settings": {"double_counting": "fixed", "kelvin": 600, "anion_u": true}, "run_in": "r²SCAN+DMFT at 600 K with a fixed double counting", "by_quantity": ["band gap: r²SCAN+DMFT at 600 K with a fixed double counting, paramagnetic"], "in_general": "Dynamical mean-field theory solves open d shells' density–density repulsion by quantum Monte Carlo, without magnetic order, spin–orbit coupling or correlations between atoms. It starts from DFT, with a fixed U lowering anions' p levels. U is from linear response (±0.5 eV), and J 70% of the atom's. Gaps are mostly within 1 eV of measurement (Fe₂O₃'s is nearly doubled), γ within about threefold. Some Mott insulators stay metallic. Its bands are r²SCAN's, or PBEsol's if that loop fails, lets a d count run away or loses a high spin. In our tests its gaps on r²SCAN's and PBEsol's bands differed by up to about 0.8 eV, either way. On r²SCAN's its γ was lower in 9 of 10 metals, typically by 15%, and so further below measurement in 8. On r²SCAN's bands over a third of the high-spin oxides of Mn, Fe and Co didn't settle, and so got no values. On PBEsol's, the fluoride MnF₂'s gap is 2 to 4 eV too narrow. Quantum ESPRESSO gives the bands and U. TRIQS gives the orbitals and lattice sums, and w2dynamics the Monte Carlo, which TRIQS repeats. Our own scripts run the loop, fit the self-energy, and derive gaps, masses and γ.", "caveats": ["A broad band may give none, though it holds many states. The gap is found from a self-energy that is continued from imaginary frequencies, so gaps that differ by under about 0.4 eV may differ only by noise.", "Hund's coupling, the double counting and the use of a U on anions were chosen here to suit measured gaps, masses and heat capacities, perhaps including this crystal's."]}, "structure": {"cell": {"a": 6.185, "c": 6.495}, "sites": [["Fe", "4f", 0.157, 0.157, 0], ["Ga", "4c", 0, 0.5, 0], ["Ga", "8j", 0.3447, 0.3447, 0.2637]], "relaxed_in": "r²SCAN", "starting_structure": "a measured one from the Crystallography Open Database"}, "values": {"paramagnet's_state_by_DMFT_(insulator_semimetal_bad_metal_damped_metal_or_Fermi_liquid)": "insulator", "paramagnet's_gap_by_DMFT_in_eV": 0.6, "magnetic_ions'_share_of_the_states_at_the_poorer_edge_of_the_gap_by_DMFT_taken_as_0_if_there_is_no_gap_or_a_wide_band_sets_it_in_%": 0, "mass_enhancement_by_DMFT": null, "electronic_heat_capacity_coefficient_γ_by_DMFT_per_formula_unit_in_mJ/(mol_K²)": null, "paramagnet's_largest_lasting_local_moment_along_one_axis_by_DMFT_in_μB": 0.1, "largest_instantaneous_local_moment_along_one_axis_by_DMFT_in_μB": 1.68}, "notes_on_the_results": {"notes": ["DFT+DMFT of the paramagnet at 600 K, by w2dynamics and TRIQS on Quantum ESPRESSO's r²SCAN bands without spin (with a GGA's pseudopotentials). The d shells have U from linear response in PBEsol and J at 70% of the free atom's: 7.2 and 0.82 eV for Fe. The double counting is fixed at the bands' own d counts, which holds the shells near those, in place of the density's feedback.", "The paramagnet is an insulator, with a gap of 0.6 eV, where the bands have a gap of 0.7 eV. In their nearest 0.5 eV, the main bodies of states are 73% Fe d on the filled side and 59% Fe d on the empty one.", "Fe's d shell holds 7.15 electrons with its share of the bonds (7.13 in the bands), and that number fluctuates by ±0.83. Electrons in each orbital (x lies along a, and z at right angles to a and b): mixed 1.50; mixed 1.44; mixed 1.27; dx²−y² 1.58; mixed 1.35.", "Fe's moment is 1.68 μB at any instant, as a root mean square along one axis, and 0.06 μB of that lasts rather than being screened. Its d states peak at about −1.0 and +0.5 eV from the middle of the gap. Peaks that lie over 1 eV away are rough, and may merge. A broad band may give none, though it holds many states. The gap is found from a self-energy that is continued from imaginary frequencies, so gaps that differ by under about 0.4 eV may differ only by noise."]}, "run_times": {"this_calculation": ["Quantum ESPRESSO, DFPT@PBEsol linear-response Hubbard U with its ground state (16 atoms, 1 perturbed atom, coarse k- and q-meshes): 3.5 min on 16 vCPUs (AMD EPYC)."]}}